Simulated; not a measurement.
{"formula": "V6FeRu5", "space_group": "Immm", "property": "magnetic ground state among collinear orders", "method": {"name": "r²SCAN", "program": "dft", "known_error": "On metals of V to Ni other than oxides and halides in our tests, it told rightly whether a magnet has a net moment or is an antiferromagnet in 82 of 96, made strong magnets' net moments 14% too large on average, and gave moments to 13 of 22 that have no magnetic order. Its competing phases and elements may have used any of our builds. Put on one zero, their energies agreed within 0.13 meV per atom in nine of ten, but about one magnetic run in fifty ended in another state."}, "notes": ["The moments are spins alone, and a site's is that within a sphere whose radius is about 0.4 of its atom's shortest bond.", "A label such as V1 counts that element's sites, in the structure's order.", "The polarisation is averaged over about 0.1 eV.", "Moments that are too large can reverse the polarisation's sign, as they do in iron.", "r²SCAN puts the magnetic metals Cr, Fe and Co too low in energy beside many of their compounds, so one that has been made can seem unstable, most of all where that element is among its competing phases.", "In our tests r²SCAN made most magnetic metals' net moments too large, a few by over half. A weak moment can be several times too large, and even a large one may not be real."], "caution": "Some of these results are doubtful; see the notes after them.", "structure": {"cell": {"a": 4.21, "b": 5.946, "c": 12.718}, "sites": [["V", "4g", 0, 0.2423, 0], ["V", "8l", 0, 0.2548, 0.3374], ["Fe", "2b", 0, 0.5, 0.5], ["Ru", "2c", 0.5, 0.5, 0], ["Ru", "4i", 0, 0, 0.1703], ["Ru", "4j", 0.5, 0, 0.3324]], "relaxed_in": "r²SCAN", "starting_structure": "a calculated one from the Alexandria database"}, "values": {"magnetic_order": "ferrimagnetic", "kind_of_order_is_decided_in_this_method": true, "net_moment_μB_per_formula_unit": 0.9, "magnetisation_T": 0.066, "site_moments_μB": {"V1": 0.79, "V2": 0.57, "Fe": -2.61, "Ru1": -0.24, "Ru2": -0.19, "Ru3": -0.15}, "spin_polarisation_at_fermi_level_percent": 50, "list_of_orders": [{"order": "parallel spins on Fe with V1 and V2 opposed", "energy_meV_per_magnetic_atom": -10.7}, {"order": "parallel spins", "energy_meV_per_magnetic_atom": 0}, {"order": "spins opposed in all of the Fe–Fe pairs at 4.20 Å and 1/3 at 7.29 Å", "energy_meV_per_magnetic_atom": 0.8}, {"order": "spins opposed in none of the Fe–Fe pairs at 4.20 Å and 2/3 at 7.29 Å", "energy_meV_per_magnetic_atom": 1.7}]}, "ground_state": {"method": "r²SCAN", "program": "dft", "energy_above_hull_meV_per_atom": 41}, "notes_on_the_results": {"notes": ["By their coarse meshes of k-points, the list's energies can be several meV off.", "Spins are opposed in all of the Fe–V2 pairs at 2.53 Å and in all of the Fe–V1 pairs at 2.55 Å.", "This is the lowest state found from 38 collinear starts. The list's distances and energies, per V or Fe atom, are from rougher runs with fewer k-points, on the structure relaxed from parallel spins. With the two compared states relaxed and with the full k-points, the best other state whose large spins aren't parallel lies 12.9 meV per V or Fe atom higher. The list leaves out further states, from +2.6 up."]}}